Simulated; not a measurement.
{"formula": "Hf2ZrFe4Si4", "space_group": "Immm", "property": "magnetocrystalline anisotropy and orbital moments", "method": {"name": "r²SCAN with spin–orbit coupling, in the projected form, by second variation, summed by tetrahedra, without the spins' canting", "program": "dft", "known_error": "On 20 ferromagnetic metals in our tests, given their measured structures and orders, it had the measured easy direction for 16 and the anisotropy constant within a factor of two for 10, but another order can reverse its sign. r²SCAN has no unique form for spins that can tilt. On 60 random magnets with small cells, in the DFT code but with smearing, older PAW data and coarser k-meshes, the spin–orbit part in its multicollinear form, which we trust less, differed from the projected form's by a median of 21%, and had the other sign for 6."}, "notes": ["The anisotropy is for 0 K, and includes the dipolar energy. We haven't tested the orbital moments against measurements.", "The remaining notes are on the crystal's structure and ground state.", "r²SCAN puts the magnetic metals Cr, Fe and Co too low in energy beside many of their compounds, so one that has been made can seem unstable, most of all where that element is among its competing phases.", "r²SCAN can give a metal moments that are too large, or that the real one lacks, and can choose the wrong order."], "caution": "Some of these results are doubtful; see the notes after them.", "values": {"anisotropy_constant_MJ_per_m3": 0.16, "anisotropy_energy_meV_per_magnetic_atom": 0.039, "easy_axis": "c", "hard_axis": "a", "direction_is_clear_of_the_k_point_error": true, "orbital_moments_μB": {"spins along c": {"Fe": 0.07}, "spins along b": {"Fe": 0.077}}}, "structure": {"cell": {"a": 3.654, "b": 6.771, "c": 12.94}, "sites": [["Hf", "4i", 0, 0, 0.3767], ["Zr", "2b", 0, 0.5, 0.5], ["Fe", "8l", 0, 0.202, 0.1753], ["Si", "4g", 0, 0.3103, 0], ["Si", "4j", 0.5, 0, 0.2192]], "relaxed_in": "r²SCAN", "starting_structure": "a calculated one from the Open Quantum Materials Database"}, "ground_state": {"method": "r²SCAN", "program": "dft", "energy_above_hull_meV_per_atom": 27, "magnetic_order": "antiferromagnetic", "kind_of_order_is_decided_in_this_method": false}, "notes_on_the_results": {"notes": ["In the calculated order, spins are opposed in 1/3 of the Fe–Fe pairs at 2.74 Å and in none at 3.65 Å. The real crystal's pattern can be another.", "Spin–orbit coupling is added to the collinear state by second variation. In r²SCAN the spin moments within atomic spheres are Fe ±2.19 μB.", "The easiest direction is c. Spins along b cost 0.0392 meV per magnetic atom more, and along a, the hardest, 0.0678. The barrier between the first two is K = 0.157 MJ/m³, to within about 0.038 from the k-points and how they are summed.", "In meV per magnetic atom, the energy along b less that along c is made of +0.014 from spin–orbit coupling in second variation with smearing, −0.016 from removing the smearing and +0.041 from the dipolar fields between the atoms (without a sample's shape). Half the change in each element's spin–orbit energy is Hf −0.012, Zr −0.037, Fe +0.056, Si −0.002. That splits what two elements cause together equally between them, and would add up to the first part if second order were exact. The shares leave out what removing the smearing adds, so they are at best a rough guide to which element causes the anisotropy.", "Orbital moments are means over a site's atoms, projected on orthogonalised (Löwdin) atomic orbitals, in second variation, and positive where parallel to the atom's spin.", "The elements' parts nearly cancel, so second variation may be far off a self-consistent result.", "The dipolar part is summed over the spin density of the run without spin–orbit coupling. It leaves out each atom's field on itself, taking an atom to be all the points that lie nearest to it. With touching spheres as the atoms, it would be +0.040 meV per magnetic atom, in place of +0.041.", "In its projected form, r²SCAN sees the spin density only along the direction that is being tested, so a tilt of the spins away from that direction has no exchange field. Symmetry lets the spins cant when they lie along some of these directions. The projected form leaves out the energy of that canting, which can exceed the whole anisotropy, and reverse its sign.", "The finest k-mesh has 2,400 points. The directions' energies are summed on it by tetrahedra, which have no smearing but converge more slowly with the k-mesh. The density, the spin and orbital moments and the elements' shares have a Gaussian smearing of 0.1 eV. The PAW data and the cutoff, of 561 eV, are the defaults of the DFT code.", "The remaining notes are on the crystal's structure and ground state.", "The magnetic order is undecided, since the lowest states are too close to rank with confidence.", "Against the structure on which the magnetic orders were first compared, the lowest one's relaxation strains the crystal by up to 2.6%."]}, "run_times": {"this_property": ["r²SCAN single point (11 atoms, 300 k-points, spin-polarised): 30 s on 8 vCPUs (Intel Xeon).", "NumPy and SciPy, dipolar sum over the spin density: 5 s on 8 vCPUs (Intel Xeon).", "r²SCAN single point with force-theorem magnetic anisotropy, continued from the converged state (11 atoms, 300 k-points, 2,400-point k-mesh for the non-self-consistent bands, spin-polarised): 4.9 min on 8 vCPUs (Intel Xeon).", "Together these used 44 vCPU-minutes."]}}